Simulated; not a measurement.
{"material": "amorphous SiO₂/largely crystalline HfO₂ with an oxide layer of 50% Ca and 50% Sc", "family": "dipole layers between amorphous silica and largely crystalline hafnia", "design": {"dopant": "Sc", "codopant": "Ca", "share": 50}, "added_cations_1e14_per_cm2": {"Ca": 3.63, "Sc": 3.63}, "method": "Learned potentials made this structure. NEP89 quenched the two films, and PET-MAD relaxed them, and then, with every mass set to 25 u, melted the middle of the stack at 5000 K, held it at 3200 K for 4.5 ps, cooled it to 1400 K in 9 ps and then to 100 K, and relaxed it. r²SCAN at 500 eV (PAW, Γ point, dipole correction) then relaxed it for up to 12 steps, towards 0.12 eV/Å. Atoms tagged 0 stayed where the potentials put them, and those tagged 2 moved as one body. The undoped stacks' and crystalline oxides' values were calculated beforehand in the DFT code, with the same PAW files. A threshold shift is the vacuum step of a blank, which is the same stack with a layer of HfO₂, less this stack's.", "check_against_measurements": "This method missed its check: for six elements, differences between mean shifts were 0.32 V off, where 0.25 was allowed and predicting no change gives 0.44. That supports a large change's direction, and not its size. The other quantities are unchecked. No measured shift was compared for Ca. Measured with Sc alone, in other stacks: −0.05 V for a whole film of its oxide, with fixed charge taken out (Adachi et al., ECS Transactions 11(4), 157, 2007).", "limits": "There is no silicon channel, gate metal or fixed charge, and the layer was put at the interface by hand. The potentials have no explicit long-range electrostatics. PET-MAD's energies favour large dipoles more than r²SCAN's do, so it probably exaggerates differences between layers. The slab's free faces can set its gap. The melt's height is fixed by an assumed volume for each oxide, which the added thickness mostly repeats.", "note": "This is one small glass. Its step scatters from glass to glass by 0.6 to 1.2 V, depending on the layer, so only the mean of many is a prediction. A state's shares are as the DFT code divides it among the atoms, and another division would give other shares.", "zero_of_the_shifts": "The blank only adds HfO₂ to HfO₂, which should shift nothing, yet its vacuum step lies 0.26 ± 0.05 V from that of the stack with no layer, for an unknown cause. So the zero of these shifts is unsure by about that much, and those from the blank were mostly more negative than the measured ones.", "threshold_shift_of_all_cells_V": {"mean": -0.496, "standard_error": 0.076, "cells": 128, "mean_from_the_stack_with_no_layer": -0.231}, "r2SCAN": {"vacuum_step_hafnia_less_silica_eV": -1.73, "slab_gap_eV": 3.732, "highest_filled_state_shares": {"O": 0.95, "Si": 0.02, "Hf": 0.01, "Ca": 0.0, "Sc": 0.02}, "lowest_empty_state_shares": {"O": 0.39, "Si": 0.0, "Hf": 0.6, "Ca": 0.0, "Sc": 0.0}, "threshold_shift_V": 0.122, "largest_force_left_eV_per_angstrom": 0.085, "dopants": {"Ca": {"effective_coordination_number": 5.18, "oxygen_bond_angstrom": 2.349, "share_of_its_oxygens_on_Si": 0.5, "share_of_its_oxygens_on_Hf": 0.65}, "Sc": {"effective_coordination_number": 4.99, "oxygen_bond_angstrom": 2.072, "share_of_its_oxygens_on_Si": 0.42, "share_of_its_oxygens_on_Hf": 0.58}}, "Si_O_Si_bridges": 41, "oxygens_on_one_Si": 14, "O_O_bonds": 0}, "structure_from_the_learned_potentials": {"cell_angstrom": [10.5, 10.5, 29.0], "elements": "O O O Si O Si O Si O O O Si Si O Si O Si O O Si O O O Si Si O O O Si Si O Si O Si O Si O Si O Si O O Si O Si O O O O Si O O O O O O O O O O Si O Si O Si O O O O O Si O Hf Hf O Hf O O O O O O Hf O Hf Hf O Hf O Hf O O O O O Hf Hf Hf O O Hf O Hf O O O O Hf Hf O O O Hf O O O Hf O O Hf O O O Hf O O O O O O Hf O Hf O O O Hf O O Hf O O Hf O O Ca Sc Sc Ca O O O O O Sc Ca O O Ca O Sc O", "tags": "111010011010001111101001000000111001010101100100101101010011110010001110222112122122121111221112111212121121212122121122212221212111212212121221111111111111111111", "positions_angstrom": [[3.064, 5.455, 10.151], [6.002, 0.034, 12.268], [4.543, 0.332, 10.059], [3.048, 6.274, 8.706], [6.044, 6.133, 10.31], [3.704, 4.766, 6.241], [3.866, 1.414, 7.752], [5.113, 9.762, 11.148], [10.02, 0.864, 12.334], [5.513, 8.206, 5.626], [3.355, 3.9, 12.104], [8.765, 9.824, 6.559], [5.03, 0.634, 8.568], [2.208, 0.648, 5.802], [2.293, 8.824, 11.725], [6.651, 8.24, 13.316], [5.664, 7.354, 9.303], [8.266, 9.608, 11.759], [8.463, 1.389, 10.125], [8.962, 6.721, 6.75], [2.243, 7.469, 15.44], [8.94, 5.704, 8.03], [10.147, 10.12, 5.715], [1.064, 7.71, 14.258], [7.987, 1.631, 8.546], [7.657, 6.452, 5.78], [0.04, 3.918, 9.187], [5.44, 9.821, 7.677], [5.764, 9.775, 6.07], [8.961, 4.293, 8.826], [3.849, 9.226, 11.996], [7.218, 9.681, 12.978], [0.703, 1.423, 9.359], [3.611, 1.467, 6.151], [2.461, 5.691, 5.638], [3.169, 6.254, 16.056], [8.666, 0.412, 7.749], [7.189, 4.244, 13.694], [1.766, 6.825, 7.885], [0.848, 10.318, 9.364], [6.324, 6.992, 7.824], [7.944, 4.366, 10.096], [3.61, 3.924, 10.513], [6.371, 1.542, 8.618], [6.106, 6.777, 6.218], [8.274, 3.061, 13.854], [8.414, 3.063, 7.896], [5.112, 5.533, 5.815], [1.888, 9.964, 10.599], [1.471, 6.856, 6.276], [5.938, 8.671, 10.229], [9.971, 9.77, 9.983], [4.819, 0.511, 5.474], [4.428, 6.516, 13.482], [8.879, 8.308, 7.155], [5.17, 3.732, 10.071], [3.632, 4.993, 7.862], [3.628, 3.132, 5.829], [2.125, 7.347, 11.244], [0.681, 3.211, 11.527], [9.19, 0.226, 11.064], [7.945, 10.361, 14.293], [1.202, 9.896, 6.221], [1.726, 8.403, 5.741], [6.427, 4.593, 10.68], [1.096, 9.805, 7.825], [4.09, 7.516, 8.905], [7.354, 10.024, 5.742], [6.138, 4.512, 14.898], [2.595, 2.945, 9.736], [0.973, 2.893, 9.996], [10.402, 6.494, 6.008], [4.111, 9.409, 23.092], [9.368, 9.404, 23.104], [5.258, 0.656, 23.526], [6.169, 6.702, 14.434], [9.423, 0.66, 19.638], [0.332, 2.404, 21.707], [4.714, 6.765, 16.228], [5.584, 5.908, 21.706], [5.254, 4.159, 23.521], [7.086, 9.636, 17.764], [4.107, 5.906, 23.091], [8.114, 2.404, 21.521], [5.826, 0.718, 18.153], [1.449, 0.656, 21.989], [9.302, 4.188, 19.835], [3.068, 9.34, 19.323], [9.94, 2.521, 18.097], [8.0, 5.749, 19.411], [0.335, 9.406, 21.708], [8.109, 5.908, 21.52], [1.648, 0.699, 19.809], [0.539, 2.81, 14.219], [1.718, 4.182, 19.8], [1.444, 7.655, 21.985], [1.773, 3.261, 15.682], [2.972, 2.44, 19.388], [9.653, 6.232, 18.389], [2.818, 0.661, 23.464], [0.193, 0.658, 18.033], [0.011, 7.651, 23.519], [3.256, 5.906, 19.426], [5.254, 7.657, 23.522], [2.52, 6.146, 17.586], [4.376, 7.611, 19.175], [8.072, 0.657, 23.482], [5.952, 7.763, 17.639], [4.108, 2.406, 23.093], [4.185, 0.762, 19.421], [2.857, 5.903, 21.502], [7.103, 7.845, 15.956], [1.445, 4.154, 21.986], [2.863, 9.417, 21.504], [2.643, 1.307, 14.857], [5.589, 9.409, 21.712], [8.324, 2.487, 19.425], [0.563, 4.467, 16.497], [2.814, 4.158, 23.46], [9.366, 2.402, 23.103], [0.329, 5.903, 21.703], [7.206, 7.733, 19.74], [8.069, 7.657, 23.477], [6.699, 4.157, 22.003], [0.011, 4.153, 23.521], [4.612, 1.797, 16.919], [2.861, 2.404, 21.503], [7.067, 2.261, 17.84], [2.815, 7.658, 23.454], [6.91, 0.601, 19.908], [8.268, 9.524, 19.429], [4.095, 4.096, 18.932], [9.363, 5.902, 23.102], [4.517, 9.596, 17.423], [8.068, 4.156, 23.477], [8.118, 9.414, 21.521], [3.192, 0.498, 16.506], [0.015, 0.653, 23.524], [1.846, 7.704, 19.788], [6.703, 0.658, 22.006], [9.902, 0.549, 16.066], [5.588, 2.406, 21.713], [6.698, 7.657, 22.004], [10.286, 8.156, 15.171], [1.902, 9.779, 17.654], [0.659, 7.604, 17.451], [9.4, 1.459, 14.224], [8.736, 9.272, 15.927], [1.834, 1.664, 12.671], [6.62, 5.907, 17.94], [2.023, 2.002, 17.467], [9.663, 9.235, 17.966], [3.115, 4.753, 15.435], [7.924, 5.708, 13.655], [0.159, 4.438, 18.422], [5.682, 3.965, 17.073], [6.867, 4.069, 19.932], [1.064, 6.267, 13.503], [10.064, 4.573, 13.052], [1.538, 8.935, 13.222], [2.927, 5.907, 12.441], [6.462, 4.154, 12.225]]}, "structure_after_r2SCAN": {"cell_angstrom": [10.5, 10.5, 29.0], "elements": "O O O Si O Si O Si O O O Si Si O Si O Si O O Si O O O Si Si O O O Si Si O Si O Si O Si O Si O Si O O Si O Si O O O O Si O O O O O O O O O O Si O Si O Si O O O O O Si O Hf Hf O Hf O O O O O O Hf O Hf Hf O Hf O Hf O O O O O Hf Hf Hf O O Hf O Hf O O O O Hf Hf O O O Hf O O O Hf O O Hf O O O Hf O O O O O O Hf O Hf O O O Hf O O Hf O O Hf O O Ca Sc Sc Ca O O O O O Sc Ca O O Ca O Sc O", "tags": "111010011010001111101001000000111001010101100100101101010011110010001110222112122122121111221112111212121121212122121122212221212111212212121221111111111111111111", "positions_angstrom": [[3.051, 5.403, 10.118], [5.969, 0.056, 12.214], [4.509, 0.332, 10.043], [3.048, 6.274, 8.706], [6.03, 6.116, 10.292], [3.704, 4.766, 6.241], [3.866, 1.414, 7.752], [5.081, 9.755, 11.115], [10.028, 0.788, 12.241], [5.513, 8.206, 5.626], [3.379, 3.832, 12.007], [8.765, 9.824, 6.559], [5.03, 0.634, 8.568], [2.208, 0.648, 5.802], [2.284, 8.808, 11.603], [6.592, 8.226, 13.128], [5.662, 7.348, 9.293], [8.215, 9.584, 11.63], [8.466, 1.393, 10.111], [8.962, 6.721, 6.75], [2.217, 7.45, 15.17], [8.94, 5.704, 8.03], [10.147, 10.12, 5.715], [0.999, 7.66, 14.034], [7.987, 1.631, 8.546], [7.657, 6.452, 5.78], [0.04, 3.918, 9.187], [5.44, 9.821, 7.677], [5.764, 9.775, 6.07], [8.961, 4.293, 8.826], [3.816, 9.223, 11.961], [7.184, 9.665, 12.853], [0.654, 1.422, 9.299], [3.611, 1.467, 6.151], [2.461, 5.691, 5.638], [3.166, 6.241, 15.744], [8.666, 0.412, 7.749], [7.146, 4.179, 13.528], [1.766, 6.825, 7.885], [0.834, 10.328, 9.329], [6.324, 6.992, 7.824], [7.943, 4.363, 10.088], [3.619, 3.864, 10.421], [6.371, 1.542, 8.618], [6.106, 6.777, 6.218], [8.25, 3.026, 13.716], [8.414, 3.063, 7.896], [5.112, 5.533, 5.815], [1.888, 10.019, 10.555], [1.471, 6.856, 6.276], [5.923, 8.672, 10.21], [9.973, 9.735, 9.927], [4.819, 0.511, 5.474], [4.386, 6.5, 13.26], [8.879, 8.308, 7.155], [5.16, 3.719, 9.918], [3.632, 4.993, 7.862], [3.628, 3.132, 5.829], [2.14, 7.356, 11.055], [0.709, 3.172, 11.464], [9.178, 0.189, 10.986], [7.912, 10.332, 14.159], [1.202, 9.896, 6.221], [1.726, 8.403, 5.741], [6.394, 4.558, 10.592], [1.096, 9.805, 7.825], [4.09, 7.516, 8.905], [7.354, 10.024, 5.742], [6.12, 4.498, 14.73], [2.59, 2.904, 9.642], [0.981, 2.875, 9.933], [10.402, 6.494, 6.008], [4.099, 9.41, 22.744], [9.356, 9.405, 22.756], [5.246, 0.657, 23.178], [6.134, 6.654, 14.192], [9.411, 0.659, 19.327], [0.32, 2.405, 21.359], [4.694, 6.783, 15.944], [5.572, 5.909, 21.359], [5.242, 4.16, 23.173], [7.136, 9.641, 17.409], [4.095, 5.907, 22.743], [8.102, 2.405, 21.173], [5.85, 0.702, 17.811], [1.437, 0.657, 21.641], [9.299, 4.195, 19.504], [3.089, 9.309, 18.994], [9.984, 2.509, 17.793], [7.99, 5.748, 19.068], [0.323, 9.407, 21.361], [8.097, 5.909, 21.172], [1.638, 0.706, 19.488], [0.511, 2.736, 14.029], [1.714, 4.181, 19.462], [1.432, 7.656, 21.637], [1.806, 3.238, 15.387], [2.962, 2.42, 19.055], [9.622, 6.221, 18.028], [2.806, 0.662, 23.117], [0.213, 0.632, 17.749], [-0.001, 7.652, 23.171], [3.268, 5.876, 19.098], [5.242, 7.658, 23.174], [2.53, 6.11, 17.276], [4.369, 7.594, 18.879], [8.06, 0.658, 23.134], [5.956, 7.761, 17.342], [4.097, 2.407, 22.746], [4.174, 0.756, 19.064], [2.845, 5.904, 21.154], [7.124, 7.774, 15.7], [1.433, 4.155, 21.639], [2.851, 9.418, 21.156], [2.67, 1.276, 14.565], [5.577, 9.41, 21.364], [8.35, 2.483, 19.087], [0.598, 4.458, 16.175], [2.802, 4.158, 23.112], [9.354, 2.403, 22.756], [0.317, 5.904, 21.356], [7.194, 7.738, 19.397], [8.057, 7.658, 23.129], [6.687, 4.158, 21.655], [-0.001, 4.154, 23.174], [4.642, 1.777, 16.582], [2.85, 2.405, 21.155], [7.113, 2.222, 17.5], [2.803, 7.659, 23.106], [6.89, 0.586, 19.572], [8.276, 9.52, 19.103], [4.094, 4.069, 18.618], [9.351, 5.903, 22.755], [4.555, 9.56, 17.122], [8.056, 4.156, 23.129], [8.106, 9.415, 21.173], [3.224, 0.468, 16.192], [0.003, 0.654, 23.176], [1.833, 7.699, 19.451], [6.692, 0.658, 21.658], [9.919, 0.48, 15.836], [5.576, 2.407, 21.365], [6.687, 7.658, 21.656], [10.236, 8.077, 14.961], [1.927, 9.762, 17.347], [0.68, 7.584, 17.169], [9.392, 1.427, 14.079], [8.71, 9.204, 15.72], [1.818, 1.522, 12.471], [6.576, 5.891, 17.645], [2.05, 1.977, 17.145], [9.703, 9.188, 17.722], [3.102, 4.763, 15.086], [7.868, 5.647, 13.394], [0.156, 4.44, 18.083], [5.711, 3.922, 16.854], [6.86, 4.054, 19.576], [0.995, 6.229, 13.273], [10.008, 4.522, 12.89], [1.452, 8.907, 13.042], [2.873, 5.844, 12.278], [6.366, 4.026, 12.105]]}, "run_times": ["melt and quench of 2 cells with the learned potential PET-MAD, 64 runs (162 atoms): 2,606 to 8,072 s each on 4 vCPUs (AMD EPYC, Intel Xeon).", "r²SCAN relaxation, 128 runs (162 atoms): 84 to 991 s each on 16 vCPUs (AMD EPYC, Intel Xeon).", "HSE06 single point, 4 runs (162 atoms): 425 to 813 s each on 16 vCPUs (AMD EPYC, Intel Xeon)."]}